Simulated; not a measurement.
{"formula": "ThP2O6F2", "space_group": "P-3m1", "property": "Bader charges", "method": {"name": "r²SCAN+rVV10, with Bader's analysis of the density", "program": "our DFT code", "known_error": "In our tests on over 100 crystals, our DFT code's and VASP's mean charges of an element differed by 0.01 e in the median, and by about 0.3 e at most, in perchlorates, where our DFT code's match a calculation with all the electrons."}, "notes": ["A Bader charge is not an oxidation state: in a salt it's usually smaller, and in an alloy it also counts how the atoms share the space.", "Our own script averages the atoms' charges, and gives any maximum of the density on a bond between two like atoms of a non-metal or metalloid to those atoms.", "The values leave out spin–orbit coupling.", "The remaining notes are on the crystal's structure and ground state.", "The gap in r²SCAN+rVV10 is typically 20 to 30% too narrow, by our tests."], "caution": "The crystal's structure or ground state is in some doubt; see the notes after the results.", "values": {"mean_charges_e": {"Th": 3.0, "P": 3.92, "O": -1.52, "F": -0.84}, "mean_basin_volumes_Å3": {"Th": 18.6, "P": 2.8, "O": 16.8, "F": 14.5}}, "structure": {"cell": {"a": 5.881, "c": 5.13}, "sites": [["Th", "1a", 0, 0, 0], ["P", "2d", "1/3", "2/3", 0.3189], ["O", "6i", 0.1901, 0.8099, 0.2415], ["F", "2d", "1/3", "2/3", 0.6228]], "relaxed_in": "r²SCAN+rVV10", "starting_structure": "a calculated one, made by putting other elements into a structure from the Materials Project or the Crystallography Open Database and relaxing it with the learned potential PET-OMat"}, "ground_state": {"method": "r²SCAN+rVV10", "program": "our DFT code", "energy_above_hull_meV_per_atom": 31, "magnetic_order": "none"}, "notes_on_the_results": {"notes": ["The remaining notes are on the crystal's structure and ground state.", "The crystal's relaxation moved far from the starting structure."]}, "run_times": {"this_property": ["Our DFT code, r²SCAN+rVV10 single point with Bader charges (11 atoms, 384 k-points): 23 s on 4 vCPUs (Intel Xeon)."]}}